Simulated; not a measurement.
{"formula": "La3Zn2Sn", "space_group": "P-3m1", "property": "optical response and colour of a metal", "method": {"name": "r²SCAN", "program": "dft", "known_error": "In our tests on 21 metals, its reflectance near 633 nm missed the measured one by 4 percentage points in the median, but by 19 to 28 in copper, TiN and AuAl₂, and in an earlier test by 38 in VN."}, "notes": ["The spectrum is that of independent particles, without local fields or spin–orbit coupling. The free electrons' damping isn't calculated, but taken as 0.1 eV. The transitions between bands are smeared by 0.1 eV, and their lifetimes, which would smooth peaks and dips, are left out.", "A reflectance is a flat surface's at normal incidence, and the colour is that of its mirror reflection in daylight. They and ε are means over polarisations. The film is free-standing and has that mean ε, and the sunlight is AM1.5G. The sphere is far smaller than the wavelength, and a value for a range is a mean over photon energy.", "r²SCAN misplaces the f levels of La, so the transitions from or to them are unreliable.", "The lowest plasmon is taken as the first energy at which ε₁ rises through zero with an ε₂ under 2, or under 5 if that zero is sharp. The strongest peak of energy loss can lie far higher. Over 8 eV ε₁ often grazes zero, so the plasmon can be many eV wide, and another zero could have counted. Its energy hasn't been tested against measurement."], "structure": {"cell": {"a": 5.402, "c": 13.413}, "sites": [["La", "2c", 0, 0, 0.2406], ["La", "2d", "1/3", "2/3", 0.0771], ["La", "2d", "1/3", "2/3", 0.5852], ["Zn", "1a", 0, 0, 0], ["Zn", "1b", 0, 0, 0.5], ["Zn", "2d", "1/3", "2/3", 0.8449], ["Sn", "2d", "1/3", "2/3", 0.3314]], "relaxed_in": "r²SCAN", "starting_structure": "a calculated one from the Alexandria database"}, "values": {"unscreened_plasma_energy_of_free_electrons_eV": 2.67, "least_unscreened_plasma_energy_over_polarisations_eV": 2.29, "polarisation_of_plasmon_and_onset": "across c", "lowest_plasmon_eV": 11.86, "interband_onset_eV": null, "reflectance_percent": {"450 nm": 55, "550 nm": 56, "633 nm": 56, "650 nm": 56}, "permittivity_at_633_nm": {"ε1": -2.1, "ε2": 21}, "interband_ε2": {"0.5 eV": 41, "0.75 eV": 43, "1 eV": 40, "1.25 eV": 33, "1.5 eV": 26, "2 eV": 20, "3 eV": 12, "5 eV": 7.5}, "plasmonic_quality_−ε1/ε2_at_633_nm": 0.1, "colour_CIELAB": {"L*": 80, "a*": -1, "b*": 1, "C*": 2}, "sunlight_absorbed_by_an_opaque_piece_percent": 42, "daylight_through_a_10_nm_film_percent": 23, "width_of_hyperbolic_range_eV": 0.0, "absorption_of_a_small_sphere_in_water_um2_per_um3": {"400 to 700 nm": 17, "700 to 1350 nm": 5.0}, "mean_interband_ε2_from_800_to_2500_nm": 37}, "ground_state": {"method": "r²SCAN", "program": "dft", "energy_above_hull_meV_per_atom": 70, "magnetic_order": "none"}, "notes_on_the_results": {"notes": ["The free electrons' plasma energy is 2.67 eV (2.8 across c and 2.3 along c). The plasmon is given for light polarised across c, where the crystal conducts best. That polarisation's ε₁ first rises through zero at 0.57 eV, but with an ε₂ of 41 that is too damped to count as a plasmon. The lowest zero that is sharp, or has little loss, is the plasmon at 11.86 eV.", "Up to 8 eV, the mean ε₂ of the transitions between bands has a local peak of 7.6 at 5.1 eV. For light polarised across c, the ε₂ of the transitions between bands is already over 1 at 0.3 eV, the lowest energy that is looked at, so no onset is given. A clear window, in which it stays under 1 just above the plasmon, is looked for only where the plasmon lies under 5 eV.", "Between 0.5 and 5 eV, a small sphere of it in water absorbs with its most prominent peak at 4.11 eV, where its cross-section for each volume is 72 μm² per μm³ and ε is −2.0 + 5.6i. The sphere's plasmon needs ε₁ near −3.5 and a small ε₂.", "From 0.32 eV to 0.56 eV, ε₁ is negative for one polarisation and positive for another, and that is the widest of several such stretches. But to count as hyperbolic it has to be larger in size than ε₂ in both, and no such range is 0.05 eV wide. Within that stretch it comes nearest at 0.48 eV, where ε is −13 + 45i across c and 16 + 52i along c."]}, "run_times": {"this_property": ["r²SCAN single point with independent-particle optics (12 atoms, 243 k-points, 239 bands, k·p interpolation between the k-points): 4.4 min on 4 vCPUs (AMD EPYC)."]}}